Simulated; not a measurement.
{"formula": "In3Bi2", "space_group": "C2/c", "property": "orbital make-up of the electronic states", "method": {"name": "r²SCAN+rVV10, with Löwdin's projections of the states", "program": "our DFT code", "known_error": "In our tests on 61 crystals, our DFT code and VASP agreed within 0.05 eV on a centre and 1 point on a share nine times in ten, but another choice of orbitals often changes a share by 10 to 60% of itself, and typically moves a centre by 0.1 eV, or by 0.3 for an early metal's d and 0.7 for a metal's p."}, "notes": ["Our DFT code projects the states on free atoms' orbitals, made orthogonal by Löwdin's method, and our own script averages over energy, so counts and shares are approximate.", "A shell's centre is the mean energy of the middle 80% of its filled states, over all its element's atoms, and its marks are the means around their 10% and 90% points. Its count includes its share of the bonds, so a formally empty shell has one too.", "Energies are from the Fermi level, and states are counted down to −17 eV. A shell may have gaps between its marks, so its centre is a mean and needn't be a level. Weight in a distant band can pull a mark far out, and the centre too.", "Densities of states are of both spins, and are converged to about 5%, except beside narrow peaks and in dips. Those at the Fermi level are averaged over about 0.1 eV, so beside a steep edge they take in its tail.", "The rest of the states lies in shells that aren't named, such as most elements' outer s, or in no orbital, as between the atoms.", "These states are calculated without spin–orbit coupling, which would split Bi 6p and In 5p."], "values": {"filled_shells": {"In 5s": {"electrons_per_atom": 1.4, "centre_eV": -4.85, "lower_mark_eV": -7.9, "upper_mark_eV": -1.3}, "In 5p": {"electrons_per_atom": 1.7, "centre_eV": null, "lower_mark_eV": null, "upper_mark_eV": -0.7}, "Bi 6s": {"electrons_per_atom": 1.7, "centre_eV": -10.72, "lower_mark_eV": -11.9, "upper_mark_eV": -5.0}, "Bi 6p": {"electrons_per_atom": 3.2, "centre_eV": -2.67, "lower_mark_eV": -6.1, "upper_mark_eV": -0.6}}, "states_at_the_fermi_level_per_eV_per_atom": 0.38, "mean_states_per_eV_per_atom_in_ranges_from_the_fermi_level": {"−1.5 to 0 eV": 0.51, "−0.3 to 0 eV": 0.38, "0 to 0.3 eV": 0.37, "0 to 1.5 eV": 0.44}, "shares_at_the_fermi_level_percent": {"In 5p": 39, "Bi 6p": 37, "In 5s": 18, "Bi 6s": 4, "the rest": 2}, "states_at_the_fermi_level_per_eV_per_atom_of_its_element": {"In 5s": 0.11, "In 5p": 0.24, "Bi 6s": 0.04, "Bi 6p": 0.34}}, "structure": {"cell": {"a": 11.365, "b": 9.11, "c": 7.47, "beta": 127.55}, "sites": [["In", "4e", 0, 0.005, 0.25], ["In", "8f", 0.1682, 0.3983, 0.5064], ["Bi", "8f", 0.1097, 0.2841, 0.0637]], "relaxed_in": "r²SCAN+rVV10", "starting_structure": "a calculated one from the Alexandria database"}, "ground_state": {"method": "r²SCAN+rVV10", "program": "our DFT code", "energy_above_hull_meV_per_atom": 69, "magnetic_order": "none"}, "notes_on_the_results": {"notes": ["Part of In 5p lies far down, among the s bands, which pull its lower mark down to −10.9 eV, and can pull its centre too, which comes out at −3.66 eV, so neither is given as a value.", "Within 1.5 eV of the Fermi level the density of states, per eV and atom and averaged over about 0.1 eV, is highest (0.65) at −1.00 eV. Within 1.5 eV of the Fermi level it is lowest (0.36) at +0.15 eV."]}, "run_times": {"this_property": ["Our DFT code, r²SCAN+rVV10 single point with density of states (10 atoms, 6×6×6 k-mesh, 1,100-point k-mesh for the density of states): 53 s on 16 vCPUs (AMD EPYC)."]}}